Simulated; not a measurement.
{"formula": "Sr3CaRe2N6", "space_group": "P-3m1", "property": "elastic stiffness", "method": {"name": "r²SCAN, from the stresses under strains of about 1% with the atoms relaxed, at 0 K", "program": "dft", "known_error": "In our tests of r²SCAN on semiconductors and insulators without moments, the bulk modulus was typically 6% from the measured one (167 crystals), and the shear modulus 4%, mostly too high (57)."}, "notes": ["The constants are the independent ones, in Voigt's notation, with x along a and y in the plane of a and b.", "The values leave out spin–orbit coupling.", "The remaining notes are on the crystal's structure and ground state.", "The gap in r²SCAN is typically 20 to 30% too narrow, by our tests."], "values": {"bulk_modulus_GPa": null, "shear_modulus_GPa": null, "young_modulus_GPa": null, "poisson_ratio": null, "elastically_stable": false, "elastic_constants_GPa": {"C11": 133, "C12": 58.6, "C13": 43.1, "C33": 116, "C44": -16.7, "C14": -16.2}, "density_g_per_cm3": 5.55}, "structure": {"cell": {"a": 6.176, "c": 6.874}, "sites": [["Sr", "1a", 0, 0, 0], ["Sr", "2d", "1/3", "2/3", 0.2826], ["Ca", "1b", 0, 0, 0.5], ["Re", "2d", "1/3", "2/3", 0.7695], ["N", "6i", 0.1693, 0.8307, 0.7287]], "relaxed_in": "r²SCAN", "starting_structure": "a calculated one from the Alexandria database"}, "ground_state": {"method": "r²SCAN", "program": "dft", "energy_above_hull_meV_per_atom": 0, "magnetic_order": "none"}, "notes_on_the_results": {"notes": ["The crystal is mechanically unstable, and has no moduli: a strain in the proportions ε₁ = 0.1, ε₂ = −0.1, ε₄ = 1 lowers its energy."]}, "run_times": {"this_property": ["r²SCAN relaxation in a fixed cell for the elastic constants, 5 runs (12 atoms, 5×5×5 k-mesh): from 5 s (1 step) to 10 s (7 steps) on 16 vCPUs, summing to 41 s."]}}